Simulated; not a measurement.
{"formula": "RbKCrO4", "space_group": "P2_1/m", "property": "Bader charges", "method": {"name": "r²SCAN, with Bader's analysis of the density", "program": "our DFT code", "known_error": "In our tests on over 100 crystals, our DFT code's and VASP's mean charges of an element differed by 0.01 e in the median, and by about 0.3 e at most, in perchlorates, where our DFT code's match a calculation with all the electrons."}, "notes": ["Sites are numbered by element in the order of the structure's list, and are given only where an element's atoms differ by 0.05 e or more.", "A Bader charge is not an oxidation state: in a salt it's usually smaller, and in an alloy it also counts how the atoms share the space.", "Our own script averages the atoms' charges, and gives any maximum of the density on a bond between two like atoms of a non-metal or metalloid to those atoms.", "The remaining notes are on the crystal's structure and ground state.", "In a chromate or an alkali metal's vanadate, the gap in r²SCAN can be too wide, as four were by 15 to 23% in our tests."], "values": {"mean_charges_e": {"Rb": 0.9, "K": 0.86, "Cr": 2.15, "O": -0.98}, "charges_of_unlike_sites_e": {"O1": -1.03, "O2": -0.97, "O3": -0.95}, "mean_basin_volumes_Å3": {"Rb": 25.6, "K": 18.7, "Cr": 7.2, "O": 17.8}}, "structure": {"cell": {"a": 5.435, "b": 5.892, "c": 7.962, "beta": 106.02}, "sites": [["Rb", "2e", 0.175, 0.25, 0.1141], ["K", "2e", 0.7948, 0.25, 0.4867], ["Cr", "2e", 0.3958, 0.25, 0.7324], ["O", "2e", 0.3106, 0.25, 0.515], ["O", "2e", 0.7094, 0.25, 0.8028], ["O", "4f", 0.2779, 0.0228, 0.7991]], "relaxed_in": "r²SCAN", "starting_structure": "a calculated one from the Alexandria database"}, "ground_state": {"method": "r²SCAN", "program": "our DFT code", "energy_above_hull_meV_per_atom": 22, "magnetic_order": "none"}, "run_times": {"this_property": ["Our DFT code, r²SCAN single point with Bader charges (14 atoms, 168 k-points): 23 s on 4 vCPUs (Intel Xeon)."]}}